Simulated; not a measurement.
{"formula": "SrO", "space_group": "Fm-3m", "property": "the gap and the moments in HISS, a hybrid with two range separations", "method": {"name": "a middle-range hybrid, starting from the crystal as relaxed in r²SCAN", "program": "dft", "run_in": "HISS", "in_general": "HISS has exact exchange only at middle range (Lucero et al., 2012). Spin–orbit coupling and zero-point motion are left out. Allowing for those, in our tests it usually beat HSE06 in main-group semiconductors above 1.5 eV (tetrahedral ones mostly within 0.3), copper and silver halides, and wide-gap ionic crystals, though there it stays too narrow. Narrower gaps were too wide, and transition-metal oxides' by up to 3 eV. The DFT code gives the levels and the moments, and our own scripts find the band edges among them.", "caveats": ["The authors of HISS fitted its three parameters partly to the band gaps of a small set of solids, and this crystal may have been among them."]}, "notes": ["The DFT code calculated the crystal as relaxed in r²SCAN, with no atom moved, in HISS, which has exact exchange only at middle range, on PBE: at most 36%, where two electrons are 0.8 Å apart, and none where they meet or are far apart."], "structure": {"cell": {"a": 5.16}, "sites": [["Sr", "4a", 0, 0, 0], ["O", "4b", 0.5, 0.5, 0.5]], "relaxed_in": "r²SCAN", "starting_structure": "a measured one from the Crystallography Open Database"}, "values": {"band_gap_by_HISS_in_eV": 5.56, "excess_of_the_least_direct_gap_over_the_band_gap_by_HISS_in_eV": 0.09}, "notes_on_the_results": {"notes": ["Band gap (HISS): 5.56 eV, indirect, from Γ to X. The least direct gap is 5.65 eV, at X. r²SCAN's own gap is 3.80 eV, and its least direct gap is 3.88 eV."]}, "run_times": {"this_calculation": ["HISS single point with band energies (2 atoms, 5×5×5 k-mesh, bands at 3 k-points): 4 s on 16 vCPUs (AMD EPYC)."]}}